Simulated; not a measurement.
{"formula": "KNa4F5", "space_group": "C2/m", "property": "band gap", "method": {"name": "HSE06, without phonons or spin–orbit coupling, but for the values that name the coupling", "program": "dft"}, "structure": {"cell": {"a": 11.136, "b": 3.339, "c": 8.311, "beta": 119.29}, "sites": [["K", "2a", 0, 0, 0], ["Na", "4i", 0.1983, 0, 0.7886], ["Na", "4i", 0.4014, 0, 0.5941], ["F", "2c", 0, 0, 0.5], ["F", "4i", 0.2071, 0, 0.3173], ["F", "4i", 0.3894, 0, 0.1187]], "relaxed_in": "r²SCAN", "starting_structure": "a calculated one from the Alexandria database"}, "values": {"band_gap_eV": 8.41, "gap_type": "direct", "valence_top_at": "Γ", "conduction_bottom_at": "Γ", "least_direct_gap_eV": 8.41, "band_gap_with_spin_orbit_eV": 8.39}, "ground_state": {"method": "r²SCAN", "program": "dft", "energy_above_hull_meV_per_atom": 34, "band_gap_eV": 7.06, "magnetic_order": "none"}, "notes_on_the_results": {"notes": ["The gap with spin–orbit coupling is HSE06's, less the 0.02 eV that the coupling takes from the gap in r²SCAN on this structure."], "on_the_method": {"known_error": "In our tests on 19 halides to which it gave over 6 eV, HSE06 was 2 eV narrower than the measured gap on average."}}, "run_times": {"this_property": ["HSE06 single point with band energies (10 atoms, 54 k-points, bands at 4 k-points): 11 s on 16 vCPUs (Intel Xeon).", "r²SCAN+SOC single point with band energies (10 atoms, 81 k-points, with a search for the band edges over many further k-points): 9 s on 16 vCPUs (Intel Xeon).", "Together these used 5.3 vCPU-minutes.", "Of these, the runs added for a study of the band edges with spin–orbit coupling (methods run: r²SCAN+SOC) used 2.4 vCPU-minutes.", "A calculation may also rest on runs that weren't added for it."]}}